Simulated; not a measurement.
{"formula": "CrIrI6", "space_group": "C2", "property": "band gap", "method": {"name": "HSE06, without phonons or spin–orbit coupling, but for the values that name the coupling", "program": "dft", "known_error": "In our tests on 44 magnetic insulators of 3d metals, HSE06 missed the measured gap, mostly an edge of absorption, by 0.7 eV on average, and was usually too wide."}, "notes": ["The least direct gap is taken within one spin.", "That is with the moments along c, and is only an estimate, since a magnet's band edges may be other states in the two methods.", "Coordinates of k are in the reciprocal axes of the conventional cell.", "The remaining notes are on the crystal's structure and ground state.", "r²SCAN+U+rVV10 can choose the wrong magnetic order, or give one to a crystal that really has none."], "caution": "The crystal's structure or ground state is in some doubt; see the notes after the results.", "values": {"band_gap_eV": 1.74, "gap_type": "indirect", "valence_top_at": "zone-boundary point k = (0, 1, 0)", "conduction_bottom_at": "zone-boundary point k = (0.5, 0.5, 0)", "least_direct_gap_eV": 1.85, "least_direct_gap_at": "zone-boundary point k = (0, 1, 0)", "band_gap_with_spin_orbit_eV": 1.64, "sizes_of_the_largest_moments_within_atomic_spheres_μB": {"Cr": 3.16}}, "structure": {"cell": {"a": 6.857, "b": 11.869, "c": 6.95, "beta": 108.1}, "sites": [["Cr", "2a", 0, 0, 0], ["Ir", "2a", 0, 0.3332, 0], ["I", "4c", 0.2209, 0.1698, 0.2351], ["I", "4c", 0.2438, 0.4892, 0.2324], ["I", "4c", 0.2467, 0.3408, 0.7681]], "relaxed_in": "r²SCAN+U+rVV10 (U = 1 eV on Cr)", "starting_structure": "a calculated one from the Open Quantum Materials Database"}, "ground_state": {"method": "r²SCAN+U+rVV10", "program": "dft", "energy_above_hull_meV_per_atom": 11, "band_gap_eV": 0.96, "band_gap_with_spin_orbit_eV": 0.87, "magnetic_order": "ferromagnetic", "kind_of_order_is_decided_in_this_method": false}, "notes_on_the_results": {"notes": ["Both edges belong to the majority spin.", "The gap with spin–orbit coupling is HSE06's, less the 0.10 eV that the coupling takes from the gap in r²SCAN+U+rVV10 on this structure.", "The remaining notes are on the crystal's structure and ground state.", "The magnetic order is undecided, since the lowest states are too close to rank with confidence.", "The gap depends on the order: in r²SCAN+U+rVV10 and on the same k-points, another state, with opposed spins and no net moment, has a gap that is 0.13 eV wider."]}, "run_times": {"this_property": ["HSE06 single point with band energies (8 atoms, 3×3×3 k-mesh, bands at 8 k-points, spin-polarised): 46 s on 16 vCPUs (Intel Xeon)."]}}